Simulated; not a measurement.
{"formula": "AgTeO4", "space_group": "P-1", "property": "magnetic ground state among collinear orders", "method": {"name": "r²SCAN", "program": "dft", "known_error": "On insulators without a U in our tests, it told rightly whether a magnet has a net moment or is an antiferromagnet in 124 of 135, missed measured ordered moments by 0.4 μB on average, and gave an order to 9 of 22 that really have none. Its competing phases and elements may have used any of our builds. Put on one zero, their energies agreed within 0.13 meV per atom in nine of ten, but about one magnetic run in fifty ended in another state."}, "notes": ["The moments are spins alone, and a site's is that within a sphere whose radius is about 0.4 of its atom's shortest bond.", "A label such as O3 counts that element's sites, in the structure's order.", "The values with spin–orbit coupling rest on a further run, with no atom moved and the spins started along c. All the others leave it out."], "caution": "Some of these results are doubtful; see the notes after them.", "structure": {"cell": {"a": 5.005, "b": 5.379, "c": 6.184, "alpha": 94.58, "beta": 107.43, "gamma": 90.34}, "sites": [["Ag", "2i", 0.2034, 0.7443, 0.4882], ["Te", "1a", 0, 0, 0], ["Te", "1e", 0.5, 0.5, 0], ["O", "2i", 0.0179, 0.045, 0.3102], ["O", "2i", 0.2154, 0.7048, 0.0906], ["O", "2i", 0.2832, 0.4485, 0.6929], ["O", "2i", 0.3468, 0.2023, 0.0831]], "relaxed_in": "r²SCAN", "starting_structure": "a calculated one from the Alexandria database"}, "values": {"magnetic_order": "antiferromagnetic", "kind_of_order_is_decided_in_this_method": true, "net_moment_μB_per_formula_unit": 0.0, "site_moments_μB": {"Ag": [0.26, -0.26], "O3": [0.08, -0.08]}, "with_spin_orbit": {"sizes_of_spin_moments_μB": {"Ag": 0.26}}, "without_it_on_the_same_k_points": {"sizes_of_spin_moments_μB": {"Ag": 0.26}}, "list_of_orders": [{"order": "the ground state's order (spins opposed in all of the Ag–Ag pairs at 3.44 Å, all at 3.95 Å and all at 6.23 Å)", "energy_meV_per_magnetic_atom": -30}, {"order": "spins opposed in all of the Ag–Ag pairs at 3.44 Å, none at 3.95 Å and half at 6.23 Å", "energy_meV_per_magnetic_atom": -23}, {"order": "spins opposed in all of the Ag–Ag pairs at 3.44 Å, all at 3.95 Å and none at 6.23 Å", "energy_meV_per_magnetic_atom": -17.0}, {"order": "spins opposed in half of the Ag–Ag pairs at 3.44 Å, half at 3.95 Å and none at 6.23 Å", "energy_meV_per_magnetic_atom": -3.3}, {"order": "no moments", "energy_meV_per_magnetic_atom": 0}]}, "ground_state": {"method": "r²SCAN", "program": "dft", "energy_above_hull_meV_per_atom": 72}, "notes_on_the_results": {"notes": ["By their coarse meshes of k-points, the list's energies can be several meV off.", "The crystal's relaxation began in space group C2/c with 12 atoms in the primitive cell, and didn't keep that symmetry.", "The crystal lies 72 meV per atom above another structure of this formula, one built by analogy with a form of AgNpO₄, in space group P2_1/c.", "Spins are opposed in all of the Ag–Ag pairs at 3.35 Å and in all at 3.45 Å. The spins form alternating (010) layers, 2.7 Å apart.", "This is the lowest state found from 11 collinear starts. The list's distances and energies, per Ag, are from rougher runs with fewer k-points, on the structure to which parallel spins first relaxed. With the two compared states relaxed and with the full k-points, this state lies 7.6 meV per Ag below the state without moments. The list leaves out further states, from −1.4 up. In the list, the states at −17.0 and 0 are metals.", "The state without moments gains 40 meV per Ag by a distortion that changes the crystal's symmetry, to which an opposed order led, and the comparison allows for that.", "In r²SCAN, a gap as narrow as this crystal's is often half the real one, or less."]}}